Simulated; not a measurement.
{"formula": "Cd4SeS3", "space_group": "Pmn2_1", "property": "band gap under pressure", "method": {"name": "r²SCAN+rVV10, from cells of slightly less and more volume with the shape and atoms relaxed, at 0 K", "program": "dft", "known_error": "In our tests of r²SCAN on nine mostly stiff crystals without moments, the gap's dE/d ln V was on average 1.0 eV from the measured one and its dE/dP 7 meV per GPa, though a soft crystal's error per GPa can be many times that."}, "notes": ["The remaining notes are on the crystal's structure and ground state.", "The gap in r²SCAN+rVV10 is typically 20 to 30% too narrow, by our tests."], "values": {"gap_slope_with_pressure_meV_per_GPa": 38.8, "gap_slope_with_log_volume_eV": -2.35, "least_direct_gap_slope_with_log_volume_eV": -2.35, "hydrostatic_bulk_modulus_GPa": 60.6}, "structure": {"cell": {"a": 8.371, "b": 7.25, "c": 6.812}, "sites": [["Cd", "2a", 0, 0.163, 0], ["Cd", "2a", 0, 0.8217, 0.4838], ["Cd", "4b", 0.2439, 0.6624, 0.9828], ["Se", "2a", 0, 0.1649, 0.6116], ["S", "2a", 0, 0.8295, 0.1113], ["S", "4b", 0.2491, 0.3342, 0.1104]], "relaxed_in": "r²SCAN+rVV10", "starting_structure": "a calculated one from the Alexandria database"}, "ground_state": {"method": "r²SCAN+rVV10", "program": "dft", "energy_above_hull_meV_per_atom": 2, "band_gap_eV": 1.46, "magnetic_order": "none"}, "notes_on_the_results": {"notes": ["With 2% less and more volume (steps of 0.02 in ln V), and the shape and atoms relaxed, the pressure changes by +1.27 and −1.16 GPa, which is a bulk modulus of 60.6 GPa. Each 1% of volume changes a by 0.34%, b by 0.34% and c by 0.31%.", "The r²SCAN+rVV10 gap changes by +47 meV when squeezed and by −47 meV when stretched, so dE/d ln V is −2.35 eV and dE/dP is 38.8 meV per GPa.", "The gap stays direct, so the least direct gap has nearly the same slope."]}, "run_times": {"this_property": ["r²SCAN+rVV10 relaxation in a fixed cell, 6 runs (16 atoms, 96 k-points): from 22 s (1 step) to 42 s (4 steps) on 16 vCPUs (AMD EPYC), summing to 3.1 min.", "r²SCAN+rVV10 single point with band energies, 3 runs (16 atoms, bands at 30 k-points): from 11 s to 17 s (both of those: 24 k-points) on 16 vCPUs (AMD EPYC), summing to 44 s.", "Together these used 61 vCPU-minutes."]}}